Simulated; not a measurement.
{"formula": "PtGeTe", "space_group": "Pmn2_1", "property": "optical response and colour of a metal", "method": {"name": "r²SCAN", "program": "dft", "known_error": "In our tests on 21 metals, its reflectance near 633 nm missed the measured one by 4 percentage points in the median, but by 19 to 28 in copper, TiN and AuAl₂, and in an earlier test by 38 in VN."}, "notes": ["The spectrum is that of independent particles, without local fields or spin–orbit coupling. The free electrons' damping isn't calculated, but taken as 0.1 eV. The transitions between bands are smeared by 0.1 eV, and their lifetimes, which would smooth peaks and dips, are left out.", "A reflectance is a flat surface's at normal incidence, and the colour is that of its mirror reflection in daylight. They and ε are means over polarisations. The film is free-standing and has that mean ε, and the sunlight is AM1.5G. The sphere is far smaller than the wavelength, and a value for a range is a mean over photon energy.", "The lowest plasmon is taken as the first energy at which ε₁ rises through zero with an ε₂ under 2, or under 5 if that zero is sharp. The strongest peak of energy loss can lie far higher. Over 8 eV ε₁ often grazes zero, so the plasmon can be many eV wide, and another zero could have counted. Its energy hasn't been tested against measurement."], "structure": {"cell": {"a": 3.958, "b": 5.205, "c": 6.297}, "sites": [["Pt", "2a", 0, 0.2257, 0], ["Ge", "2a", 0, 0.0303, 0.3623], ["Te", "2a", 0, 0.4487, 0.6171]], "relaxed_in": "r²SCAN", "starting_structure": "a calculated one from the Alexandria database"}, "values": {"unscreened_plasma_energy_of_free_electrons_eV": 2.13, "least_unscreened_plasma_energy_over_polarisations_eV": 1.78, "polarisation_of_plasmon_and_onset": "along a", "lowest_plasmon_eV": 19.0, "interband_onset_eV": 0.5, "reflectance_percent": {"450 nm": 55, "550 nm": 51, "633 nm": 54, "650 nm": 54}, "permittivity_at_633_nm": {"ε1": 15, "ε2": 27}, "interband_ε2": {"0.5 eV": 1.2, "0.75 eV": 3.7, "1 eV": 6.8, "1.25 eV": 11, "1.5 eV": 19, "2 eV": 26, "3 eV": 24, "5 eV": 9.5}, "colour_CIELAB": {"L*": 77, "a*": 2, "b*": -3, "C*": 3}, "sunlight_absorbed_by_an_opaque_piece_percent": 49, "daylight_through_a_10_nm_film_percent": 17, "width_of_hyperbolic_range_eV": 0.02, "absorption_of_a_small_sphere_in_water_um2_per_um3": {"400 to 700 nm": 8.1, "700 to 1350 nm": 1.8}, "mean_interband_ε2_from_800_to_2500_nm": 8.3}, "ground_state": {"method": "r²SCAN", "program": "dft", "energy_above_hull_meV_per_atom": 45, "magnetic_order": "none"}, "notes_on_the_results": {"notes": ["The free electrons' plasma energy is 2.13 eV (2.5 along a, 1.8 along b and 2.1 along c). The plasmon is given for light polarised along a, where the crystal conducts best. That polarisation's ε₁ first rises through zero at 0.47 eV, but with an ε₂ of 6.5 that is too damped to count as a plasmon. The lowest zero that is sharp, or has little loss, is the plasmon at 19.00 eV.", "Up to 8 eV, the mean ε₂ of the transitions between bands has local peaks of 28 at 1.9 eV and 27 at 2.6 eV. For light polarised along a, the ε₂ of the transitions between bands first reaches 1 at 0.50 eV. A clear window, in which it stays under 1 just above the plasmon, is looked for only where the plasmon lies under 5 eV.", "At 633 nm, depending on the polarisation, it reflects 56% along a, 56% along b and 50% along c, a contrast of 6 points.", "The absorption of a small sphere of it in water has no strong, clear peak between 0.5 and 5 eV, but rises to 55 μm² per μm³ by 5 eV. The sphere's plasmon needs ε₁ near −3.5 and a small ε₂.", "From 2.89 eV to 3.36 eV, ε₁ is negative for one polarisation and positive for another, and that is the widest of several such stretches. But to count as hyperbolic it has to be larger in size than ε₂ in both, and no such range is 0.05 eV wide. Within that stretch it comes nearest at 3.20 eV, where ε is −5.2 + 19i along a, 4.6 + 22i along b and 0.28 + 24i along c.", "The remaining notes are on the crystal's structure and ground state.", "The crystal lies 45 meV per atom above another structure of this formula, one built by analogy with a form of PtSiTe, in space group Pbca."]}, "run_times": {"this_property": ["r²SCAN single point with independent-particle optics (6 atoms, 480 k-points, 240-point k-mesh for the optics, 98 bands, k·p interpolation between the k-points): 2.3 min on 4 vCPUs (Intel Xeon)."]}}